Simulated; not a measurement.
{"formula": "La3YAl2", "space_group": "Pmc2_1", "property": "plasma frequency and Fermi velocity", "method": {"name": "r²SCAN", "program": "The DFT code and BoltzTraP2 26.3.1", "known_error": "In our tests on 28 metals, its plasma frequencies missed the measured ones by 13% in the median and were mostly too high, most of all in the magnets Fe and FeSn, at 1.7 and 2.6 times the measured."}, "notes": ["BoltzTraP2 interpolated the bands from 714 irreducible k-points. The sums over the Fermi surface are at 300 K, without spin–orbit coupling. The plasma frequency is Drude's, unscreened. All electrons are taken to have one mean free path λ, which isn't calculated. Correlations that make electrons heavier are left out."], "structure": {"cell": {"a": 5.294, "b": 9.922, "c": 6.835}, "sites": [["La", "2a", 0, 0.0505, 0], ["La", "2a", 0, 0.3308, 0.328], ["La", "2b", 0.5, 0.1747, 0.7275], ["Y", "2b", 0.5, 0.4504, 0.0425], ["Al", "2a", 0, 0.3569, 0.8162], ["Al", "2b", 0.5, 0.1525, 0.2375]], "relaxed_in": "r²SCAN", "starting_structure": "a calculated one from the Alexandria database"}, "values": {"plasma_frequency_eV": 1.92, "rms_fermi_velocity_1e5_m_per_s": 2.12, "resistivity_times_mean_free_path_1e-16_ohm_m2": 30.5, "lowest_plasma_frequency_eV": 1.74, "highest_plasma_frequency_eV": 2.19, "resistivity_times_mean_free_path_along_best_axis_1e-16_ohm_m2": 26.0, "resistivity_times_mean_free_path_along_worst_axis_1e-16_ohm_m2": 33.9}, "ground_state": {"method": "r²SCAN", "program": "dft", "energy_above_hull_meV_per_atom": 29, "magnetic_order": "none"}, "notes_on_the_results": {"notes": ["The plasma frequency is 2.19 eV along b, 1.81 along a and 1.74 along c, with a root mean square of 1.92. On their own k-mesh, these sums have 0.94 states per eV and atom at the Fermi level.", "The resistivity times λ is 26.0 × 10⁻¹⁶ Ω m² along b, 32.9 along a and 33.9 along c, with a harmonic mean of 30.5."]}, "run_times": {"this_property": ["r²SCAN single point with band energies, 7 runs (12 atoms, 120 k-points): from 20 s (bands at 48 k-points) to 66 s (bands at 714 k-points) on 16 vCPUs (AMD EPYC), summing to 4.7 min.", "BoltzTraP2, band interpolation and Boltzmann transport, 4 runs (12 atoms, 10 bands): from 3 s (48 irreducible k-points) to 5 s (714 irreducible k-points) on 4 vCPUs (AMD EPYC), summing to 16 s.", "Together these used 76 vCPU-minutes."]}}